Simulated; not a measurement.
{"formula": "ZrSeS", "space_group": "P3m1", "property": "the gap and the moments in a hybrid functional", "method": {"name": "a hybrid functional, starting from the crystal as relaxed in r²SCAN+rVV10", "program": "dft", "settings": {"hybrid": "r2SCANh"}, "run_in": "r²SCANh", "as_run": ["The DFT code calculated the crystal as relaxed in r²SCAN+rVV10, with no atom moved, in r²SCANh, which has 10% exact exchange at every range, with the rest of exchange and correlation from r²SCAN."], "in_general": "Bands and any moments are made self-consistent in the hybrid from the ground state's magnetic order, with atoms held and without spin–orbit coupling. The less a crystal screens, the more exact exchange it needs. In our tests against 125 nonmagnetic solids' measured gaps, HSE06 was mostly nearer where PBE0 gave under 5 eV, which averaged 0.5 too wide. PBE0 was nearer above. Beyond 6.5 eV both fell short. The DFT code gives the levels and the moments, and our own scripts find the band edges among them.", "caveats": ["Real crystals have S and Se mixed at random. This is an ordered model, with S on one side of each layer and Se on the other."]}, "notes": ["The DFT code calculated the crystal as relaxed in r²SCAN+rVV10, with no atom moved, in r²SCANh, which has 10% exact exchange at every range, with the rest of exchange and correlation from r²SCAN."], "structure": {"cell": {"a": 3.731, "c": 6.029}, "sites": [["Zr", "1a", 0, 0, 0], ["Se", "1b", "1/3", "2/3", 0.2686], ["S", "1c", "2/3", "1/3", 0.7697]], "relaxed_in": "r²SCAN+rVV10", "starting_structure": "a calculated one from the Materials Project"}, "values": {"band_gap_by_r²SCANh_in_eV": 1.42}, "notes_on_the_results": {"notes": ["Band gap (r²SCANh): 1.42 eV, indirect, from Γ to L. The least direct gap is 2.09 eV, at Γ. r²SCAN+rVV10's own gap is 0.91 eV, and its least direct gap is 1.56 eV."]}, "run_times": {"this_calculation": ["r²SCANh single point (3 atoms, 243 k-points): 19 s on 16 vCPUs (AMD EPYC).", "r²SCANh single point with band energies (3 atoms, 243 k-points, bands at 3 k-points): 11 s on 16 vCPUs (AMD EPYC).", "Together these used 8.0 vCPU-minutes."]}}